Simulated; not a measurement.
{"formula": "Ca2La3Bi3", "space_group": "P6_3/mcm", "property": "Bader charges", "method": {"name": "r²SCAN+rVV10, with Bader's analysis of the density", "program": "our DFT code", "known_error": "In our tests on over 100 crystals, our DFT code's and VASP's mean charges of an element differed by 0.01 e in the median, and by about 0.3 e at most, in perchlorates, where our DFT code's match a calculation with all the electrons."}, "notes": ["A Bader charge is not an oxidation state: in a salt it's usually smaller, and in an alloy it also counts how the atoms share the space.", "Our own script averages the atoms' charges, and gives any maximum of the density on a bond between two like atoms of a non-metal or metalloid to those atoms.", "Electrons between the atoms, as in an electride, count as an atom's unless the density has a maximum there.", "The values leave out spin–orbit coupling.", "The remaining notes are on the crystal's structure and ground state.", "r²SCAN+rVV10 can give a metal moments that are too large, or that the real one lacks, and can choose the wrong order."], "values": {"mean_charges_e": {"Ca": 1.28, "La": 1.1, "Bi": -1.87}, "mean_basin_volumes_Å3": {"Ca": 15.8, "La": 29.9, "Bi": 46.4}, "electrons_outside_the_atoms_per_formula_unit": 0.26}, "structure": {"cell": {"a": 9.479, "c": 6.794}, "sites": [["Ca", "4d", "1/3", "2/3", 0], ["La", "6g", 0.2467, 0, 0.25], ["Bi", "6g", 0.6067, 0, 0.25]], "relaxed_in": "r²SCAN+rVV10", "starting_structure": "a calculated one from the Alexandria database"}, "ground_state": {"method": "r²SCAN+rVV10", "program": "our DFT code", "energy_above_hull_meV_per_atom": 56, "magnetic_order": "ferromagnetic"}, "notes_on_the_results": {"notes": ["The density has maxima away from the nuclei, whose 0.26 electrons per formula unit belong to no atom."]}, "run_times": {"this_property": ["Our DFT code, r²SCAN+rVV10 single point with Bader charges (16 atoms, 288 k-points, spin-polarised): 1.9 min on 16 vCPUs (AMD EPYC)."]}}